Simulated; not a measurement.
{"formula": "CaY4Pt5", "space_group": "P4/mmm", "property": "Bader charges", "method": {"name": "r²SCAN, with Bader's analysis of the density", "program": "our DFT code", "known_error": "In our tests on over 100 crystals, our DFT code's and VASP's mean charges of an element differed by 0.01 e in the median, and by about 0.3 e at most, in perchlorates, where our DFT code's match a calculation with all the electrons."}, "notes": ["Sites are numbered by element in the order of the structure's list, and are given only where an element's atoms differ by 0.05 e or more.", "A Bader charge is not an oxidation state: in a salt it's usually smaller, and in an alloy it also counts how the atoms share the space.", "Our own script averages the atoms' charges, and gives any maximum of the density on a bond between two like atoms of a non-metal or metalloid to those atoms.", "Electrons between the atoms, as in an electride, count as an atom's unless the density has a maximum there.", "The values leave out spin–orbit coupling."], "values": {"mean_charges_e": {"Ca": 1.38, "Y": 1.75, "Pt": -1.68}, "charges_of_unlike_sites_e": {"Pt1": -1.74, "Pt2": -1.63, "Pt3": -1.7}, "mean_basin_volumes_Å3": {"Ca": 13.3, "Y": 14.2, "Pt": 28.3}}, "structure": {"cell": {"a": 3.479, "c": 17.479}, "sites": [["Ca", "1a", 0, 0, 0], ["Y", "2g", 0, 0, 0.2001], ["Y", "2g", 0, 0, 0.4005], ["Pt", "1d", 0.5, 0.5, 0.5], ["Pt", "2h", 0.5, 0.5, 0.1093], ["Pt", "2h", 0.5, 0.5, 0.3021]], "relaxed_in": "r²SCAN", "starting_structure": "a calculated one from the Alexandria database"}, "ground_state": {"method": "r²SCAN", "program": "our DFT code", "energy_above_hull_meV_per_atom": 52, "magnetic_order": "none"}, "run_times": {"this_property": ["Our DFT code, r²SCAN single point with Bader charges (10 atoms, 392 k-points): 33 s on 4 vCPUs (Intel Xeon)."]}}